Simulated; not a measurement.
{"formula": "BaSb2F8", "space_group": "C2/m", "property": "surface energy and band edges", "of": {"face": "(1 1 -1)", "termination": "F, with 2 F at 0.61 Å beneath it as cut"}, "method": {"name": "r²SCAN+rVV10 on a slab, with HSE06 for the band edges that are marked so", "program": "dft", "known_error": "In our tests on ten faces, ionisation energies were on average 0.4 eV off in HSE06 and 0.8 in r²SCAN, and up to 1.1 and 1.7 too low (MgO), and seven faces' affinities 0.3 and 0.4 eV off on average, and up to 0.9 and 1.2; the surface energy is untested."}, "notes": ["The band edges are the crystal's own, and leave out the face's states in the gap.", "The cut breaks 8.5 Ba–F (2.84 to 3.01 Å) bonds per nm², for the two new faces together.", "The slab is bare and stoichiometric. A learned potential (PET-OMat) chose its cut and starting positions, from which r²SCAN+rVV10 relaxed it, with its middle held. A reconstruction may have been missed.", "The values leave out spin–orbit coupling.", "The remaining notes are on the crystal's structure and ground state.", "The gap of a halide in r²SCAN+rVV10 is typically 25 to 35% too narrow, by our tests."], "caution": "Some of these results are doubtful; see the notes after them.", "structure": {"cell": {"a": 11.648, "b": 6.778, "c": 4.366, "beta": 100.46}, "sites": [["Ba", "2a", 0, 0, 0], ["Sb", "4i", 0.3399, 0, 0.518], ["F", "4i", 0.2313, 0, 1.1137], ["F", "4i", 0.4524, 0, 0.2225], ["F", "8j", 0.1234, 0.1975, 0.5347]], "relaxed_in": "r²SCAN+rVV10", "starting_structure": "a calculated one from the Alexandria database", "slab": {"atoms": 55, "thickness_A": 18.1, "surface_cell": {"a": 6.74, "b": 7.43, "gamma": 110.8}}}, "values": {"surface_energy_J_per_m2": 0.25, "ionisation_energy_eV": 7.14, "electron_affinity_eV": 2.3, "ionisation_energy_hse06_eV": 7.7, "electron_affinity_hse06_eV": 1.98, "gap_at_face_eV": 4.67, "filled_surface_states_above_valence_top_eV": 0.16, "tensile_surface_stress_averaged_over_directions_N_per_m": -1.0, "outer_atoms_move_out_from_slab_middle_A": {"F": -1.44}}, "ground_state": {"method": "r²SCAN+rVV10", "program": "dft", "energy_above_hull_meV_per_atom": 43, "magnetic_order": "none"}, "notes_on_the_results": {"notes": ["Relaxing moves F atoms by up to 1.4 Å, so the values are of a face that has rearranged, and may no longer end as it was cut.", "Another cut of this face, which the learned potential puts about as low or lower, wasn't calculated to the end or failed a check.", "The remaining notes are on the crystal's structure and ground state.", "The crystal's relaxation moved far from the starting structure.", "The crystal's strongest bonds, judged by their lengths, formed layers before its relaxation, and now form a three-dimensional network."]}, "run_times": {"this_property": ["The learned potential PET-OMat, first guess at the structure, which DFT may not use (11 atoms): 6 s on 4 vCPUs (AMD EPYC).", "The learned potential PET-OMat, screening and relaxations of candidate slabs, 3 runs (at most 128 atoms): from 2.1 min (1 face) to 9.8 min (15 faces) on 16 vCPUs (AMD EPYC), summing to 15 min.", "r²SCAN+rVV10 relaxation in a fixed cell, 8 runs (cell with vacuum): from 22 s (33 atoms, 12 k-points, 6 steps) to 1.9 min (66 atoms, 6 k-points, 10 steps) on 16 vCPUs (Intel Xeon), summing to 7.7 min.", "r²SCAN+rVV10 single point, 7 runs: from 10 s (22 atoms, 36 k-points) to 53 s (66 atoms, 6 k-points, cell with vacuum) on 16 vCPUs (Intel Xeon), summing to 2.7 min.", "r²SCAN+rVV10 single point, 7 runs: from 8 s (11 atoms, 54 k-points) to 37 s (33 atoms, 4 k-points, cell with vacuum) on 4 vCPUs (Intel Xeon), summing to 2.8 min.", "r²SCAN+rVV10 single point with band energies, 2 runs (cell with vacuum): 38 s (33 atoms, 15 k-points, bands at 26 k-points) and 82 s (55 atoms, 9 k-points, bands at 20 k-points) on 16 vCPUs (Intel Xeon).", "r²SCAN+rVV10 single point with band energies, 2 runs (11 atoms, 36 k-points, bands at 1 k-point): 10 s each on 4 vCPUs (Intel Xeon).", "HSE06 single point with band energies (11 atoms, 36 k-points, bands at 4 k-points): 6 s on 16 vCPUs (AMD EPYC).", "HSE06 single point, 2 runs (cell with vacuum): 23 s (22 atoms, 6 k-points) and 39 s (33 atoms, 4 k-points) on 16 vCPUs (Intel Xeon).", "Together these used 7.9 vCPU-hours.", "These runs were for 6 cuts of its faces together."]}}